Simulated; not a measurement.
{"compound": "Zr(C13H21)(Me)3", "formula": "C16H30Zr", "g_per_mol": 313.6, "ligands_with_charges_guessed_from_their_bond_lengths": {"C13H21": "CC(C)(C)c1cc[c-](C(C)(C)C)c1, bound by 5 C in the start", "Me": "[CH3-], bound by 1 C in the start"}, "crystal": "This packing is hypothetical. The start is the measured structure of Hf(C13H21)(Me)3 (at 200 K, Pérez-Redondo et al., 2015, doi:10.1107/S205698901500585X; COD 2240535), with its Hf replaced by Zr. A real crystal of the compound, if there is one, may pack or join in another way, which would probably make it less volatile. As it's used here, it's in P2_1/c and is made of molecules, with 4 C16H30Zr in a primitive cell.", "method": "Plane-wave PAW DFT in VASP 6.6.1, at 520 eV, without spin–orbit coupling. rev-vdW-DF2 relaxed the crystal, with its cell and in its starting symmetry unless a mode at Γ proved clearly unstable, and the free molecule. r²SCAN-D4, r²SCAN+rVV10 and, in all but the dearest crystals, PBE0-D4 are single points on those structures. The compound is taken to stay this crystal and to evaporate whole: melting, other crystal forms, the loss of a ligand and decomposition weren't calculated, so a value doesn't show that it can be sublimed. Each molecule is in a cube that keeps it over 9 Å from its images, with a dipole correction. The crystal's k-mesh is 2×2×1 for its energies, in a primitive cell of 9.4×13.2×14.3 Å, and repeats over at least 10.5 Å for its relaxation. PBE0's exact exchange is cut off at 7 Å in both phases. No larger or smaller molecule was tried in the vapour. Its vibrations weren't calculated, so it has no vapour pressure, and the crystal's stability is untested.", "known_errors": ["In a check against measurements, rev-vdW-DF2 met our marks for enthalpies and temperatures, but missed our mark for changes between like compounds. They're mostly halides, carbonyls, cyclopentadienyls and β-diketonates, with no amide or alkoxide. Some vibrations, single points and gases' shapes were redone after its first scores.", "On 69 measured crystals the enthalpy's mean error was 13% in rev-vdW-DF2, 13% in r²SCAN-D4, 19% in r²SCAN+rVV10 and 11% in PBE0-D4, with biases of +8%, +3%, +17% and +3%. Part of that is the measurements', as two of one compound differ by 13% on average, in the 39 that have several. In rev-vdW-DF2 the change between 92 like pairs was off by 14 kJ/mol (81% of its mean size), with the right sign in 40 of the 53 changes of 10 kJ/mol or more.", "On 29, the kelvins at which a measured pressure is reached were off by 8%, 12%, 8% and 12%, in that order of methods, and the pressures by a mean 1.0, 1.6, 1.0 and 1.7 powers of ten. For the 16 metal-organics, hypothetical packings included, log10 of the calculated pressure over the measured one averaged +1.2, +1.9, +0.1 and +2.4, and 9 M(acac)3's entropies of sublimation were 12 to 20% too high, which r²SCAN+rVV10's high enthalpies offset.", "Hypothetical packings were off by 24% in 25 enthalpies and 15% in 6 temperatures, in rev-vdW-DF2. The worst temperature, ZrBr4's, was off by -44%.", "A second DFT program, our DFT code, repeated 44 early crystals' static energies on the same structures. It differed by a mean 1.5% in r²SCAN+rVV10, but was always lower in rev-vdW-DF2: by 4 to 7% for compounds with carbon, and by up to 18% for halides.", "In small crystals, 680 eV (six tested) or finer grids (five) moved the static energies by 0.6% at most. Another 3 Å on the least vacuum and the mesh's least repeat (eleven) moved them by up to 0.3%, or 2% in SbI3. A larger cell for the vibrations moved six crystals' entropies by up to 1.6%, and their lowest optical modes by up to 7%, but in 39 whose first cell had forces of over 0.04 eV/Å it moved the entropy by up to 6%, and in 17 of those a low mode by 10 to 58%. ", "For a random 30 early molecules of over 35 atoms, a longer search of the gas's shapes, from another seed, gained at most 0.6 kJ/mol (0.3% of the static energy). "], "spin": {"net_unpaired_electrons": "0", "about": "No other spin of the crystal's own molecule was calculated."}, "sublimation": [{"change": "Zr(C13H21)(Me)3, crystal → Zr(C13H21)(Me)3, gas", "static_energy_kJ_per_mol": {"rev-vdW-DF2": 101.6, "r²SCAN-D4": 84.4, "r²SCAN+rVV10": 102.2, "PBE0-D4": 80.6, "range": "21.6 kJ/mol, 23% of their mean size"}, "enthalpy_at_298_K_kJ_per_mol_guessed_as_2RT_less": {"rev-vdW-DF2": 96.7, "r²SCAN-D4": 79.4, "r²SCAN+rVV10": 97.3, "PBE0-D4": 75.7, "range": "21.6 kJ/mol, 25% of their mean size"}}], "parts_of_the_first_static_energy_kJ_per_mol": {"parting_the_rigid_molecules_in_rev-vdW-DF2": 107.3, "their_relaxing_in_the_gas_in_rev-vdW-DF2": -5.7, "the_D4_term_of_r²SCAN-D4": 61.1, "the_D4_term_of_PBE0-D4": 96.5}, "in_rev-vdW-DF2": {"mean_bonds_Å": {"relaxed_crystal": {"Zr–C": 2.427}, "gas": {"Zr–C": 2.425}}, "crystal": {"density_g_per_cm3": 1.256, "short_contacts_between_molecules_Å": {"C···H": 2.56, "H···H": 2.12, "C···C": 3.6}, "space_group": "P2_1/c", "hall_symbol": "-P 2ybc", "cell_Å_and_degrees": [13.226, 9.356, 15.812, 90.0, 122.004, 90.0], "fractional_sites": "Zr 0.7419 0.4928 0.9397; C 0.0175 0.4083 0.2425; C 0.8062 0.3352 0.1820; C 0.8993 0.5417 0.2979; C 0.6527 0.9652 0.0228; C 0.6658 0.9324 0.8720; C 0.5184 0.7889 0.8906; C 0.8923 0.4622 0.2094; C 0.6441 0.8548 0.9466; C 0.7103 0.5748 0.7939; C 0.5691 0.3987 0.9089; C 0.8581 0.2993 0.9717; C 0.9164 0.6175 0.0826; C 0.8489 0.7254 0.0107; C 0.7382 0.6410 0.0727; C 0.8492 0.5662 0.1229; C 0.7387 0.7418 0.0050; H 0.0815 0.4977 0.2681; H 0.0186 0.3543 0.1811; H 0.0492 0.3323 0.3046; H 0.7986 0.2715 0.1203; H 0.7162 0.3719 0.1600; H 0.8390 0.2639 0.2471; H 0.8119 0.5862 0.2771; H 0.9641 0.6297 0.3236; H 0.9281 0.4671 0.3608; H 0.6355 0.9155 0.0771; H 0.5873 0.0517 0.9839; H 0.7426 0.0127 0.0647; H 0.7533 0.9861 0.9101; H 0.5970 0.0153 0.8323; H 0.6615 0.8585 0.8161; H 0.5066 0.7150 0.8316; H 0.4508 0.8739 0.8553; H 0.5009 0.7292 0.9415; H 0.7705 0.6554 0.7931; H 0.6180 0.6161 0.7470; H 0.7161 0.4779 0.7560; H 0.4929 0.4706 0.8865; H 0.5820 0.3318 0.9714; H 0.5441 0.3257 0.8451; H 0.8350 0.2598 0.8972; H 0.8302 0.2147 0.0041; H 0.9557 0.3082 0.0187; H 0.0049 0.5814 0.1034; H 0.8777 0.7858 0.9683; H 0.6666 0.6281 0.0871"}, "gas": {"Zr(C13H21)(Me)3": {"search": "The learned potential OrbMol-v2 relaxed 24 shaken starts, with any groups turned, and no other isomer tried. DFT relaxed the shape that it has in the crystal's start, and the potential's lowest. They ended within 0.3 kJ/mol.", "ligand_atoms_at_bonding_distance": "Zr has 8 C", "dipole_D": 1.68, "structure_Å": "Zr -1.030 -0.419 -0.587; C 0.717 3.301 -1.771; C 1.707 1.151 -2.608; C 2.901 2.493 -0.858; C 2.103 -1.116 3.115; C -0.341 -1.484 3.497; C 0.847 -2.741 1.677; C 1.514 2.051 -1.374; C 0.752 -1.397 2.422; C -2.691 -1.441 0.526; C -0.028 -1.999 -1.821; C -2.180 0.872 -2.021; C -0.291 1.713 0.523; C -0.501 0.764 1.568; C 1.284 0.069 0.321; C 0.829 1.297 -0.245; C 0.487 -0.251 1.459; H 0.624 4.000 -0.925; H -0.294 3.044 -2.120; H 1.235 3.830 -2.587; H 0.741 0.843 -3.037; H 2.274 0.240 -2.360; H 2.265 1.695 -3.388; H 3.524 1.624 -0.597; H 2.802 3.122 0.040; H 3.428 3.074 -1.633; H 2.926 -1.084 2.384; H 2.326 -1.906 3.850; H 2.078 -0.149 3.641; H -0.385 -0.561 4.096; H -0.125 -2.318 4.182; H -1.334 -1.656 3.055; H -0.110 -3.005 1.200; H 1.106 -3.547 2.383; H 1.620 -2.715 0.894; H -3.329 -0.759 1.115; H -2.417 -2.287 1.176; H -3.321 -1.852 -0.293; H 1.050 -2.206 -1.792; H -0.296 -1.757 -2.871; H -0.558 -2.941 -1.568; H -2.878 0.151 -2.498; H -1.611 1.354 -2.833; H -2.797 1.649 -1.537; H -0.890 2.603 0.348; H -1.286 0.814 2.318; H 2.139 -0.507 -0.031"}}}, "run_times": ["r²SCAN single point on a molecule, to choose its spin, in VASP (47 atoms): 54 s on 16 vCPUs (AMD EPYC).", "rev-vdW-DF2 relaxation of a crystal and its cell in VASP (188 atoms): 2,208 s on 16 vCPUs (AMD EPYC).", "single points on a crystal, up to r²SCAN+rVV10, in VASP (188 atoms): 559 s on 16 vCPUs (AMD EPYC).", "single points on a crystal, up to PBE0, in VASP (188 atoms): 2,891 s on 16 vCPUs (AMD EPYC).", "rev-vdW-DF2 single point on a molecule in its crystal's shape, in VASP (47 atoms): 141 s on 16 vCPUs (AMD EPYC).", "a search of a molecule's shapes, with the learned potential OrbMol-v2 (47 atoms): 205 s on 8 vCPUs (AMD EPYC).", "rev-vdW-DF2 relaxation of a molecule in VASP, 2 runs (47 atoms): 907 to 924 s each on 16 vCPUs (AMD EPYC, Intel Xeon).", "single points on a molecule, up to r²SCAN+rVV10, in VASP (47 atoms): 324 s on 16 vCPUs (AMD EPYC).", "single points on a molecule, up to PBE0, in VASP (47 atoms): 385 s on 16 vCPUs (AMD EPYC)."]}